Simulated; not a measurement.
{"formula": "SrNi3Ge2", "space_group": "P6_3/mmc", "property": "Bader charges", "method": {"name": "r²SCAN, with Bader's analysis of the density", "program": "our DFT code", "known_error": "In our tests on over 100 crystals, our DFT code's and VASP's mean charges of an element differed by 0.01 e in the median, and by about 0.3 e at most, in perchlorates, where our DFT code's match a calculation with all the electrons."}, "notes": ["Sites are numbered by element in the order of the structure's list, and are given only where an element's atoms differ by 0.05 e or more.", "A Bader charge is not an oxidation state: in a salt it's usually smaller, and in an alloy it also counts how the atoms share the space.", "Our own script averages the atoms' charges, and gives any maximum of the density on a bond between two like atoms of a non-metal or metalloid to those atoms.", "Electrons between the atoms, as in an electride, count as an atom's unless the density has a maximum there."], "structure": {"cell": {"a": 4.017, "c": 14.233}, "sites": [["Sr", "2b", 0, 0, 0.25], ["Ni", "2a", 0, 0, 0], ["Ni", "4f", "1/3", "2/3", 0.0709], ["Ge", "4f", "1/3", "2/3", 0.595]], "relaxed_in": "r²SCAN", "starting_structure": "a calculated one from the Materials Project"}, "values": {"mean_charges_e": {"Sr": 1.37, "Ni": -0.22, "Ge": -0.35}, "charges_of_unlike_sites_e": {"Ni1": 0.03, "Ni2": -0.35}, "mean_basin_volumes_Å3": {"Sr": 19.2, "Ni": 13.7, "Ge": 19.6}}, "ground_state": {"method": "r²SCAN", "program": "our DFT code", "energy_above_hull_meV_per_atom": 4, "magnetic_order": "none"}, "run_times": {"this_property": ["Our DFT code, r²SCAN single point with Bader charges (12 atoms, 576 k-points): 33 s on 4 vCPUs (AMD EPYC)."]}}